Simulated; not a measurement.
{"material": "amorphous As₂₅Sb₁₄Se₆₁", "nominal_atomic_percent": {"As": 25.0, "Sb": 14.0, "Se": 61.0}, "how_its_cells_were_made": "A learned potential (a NEP) cooled 6 melts of about 100 atoms (starting temperature 1200 K) at 0.7 K/ps, under 0.3 GPa, and another, PET-MAD, annealed them. VASP, in r²SCAN+rVV10 without spin, then relaxed each glass's atoms and volume at 0 K. The melts were cooled under a load, which was chosen to bring six trial glasses near their measured densities. So fast a quench leaves more disorder than a real glass has, and the composition may really crystallise or unmix.", "cell": "Number 4 of 6. One cell's values scatter about the glass's.", "atoms_in_the_cell": {"As": 26, "Sb": 14, "Se": 62}, "structure": {"method": "A learned potential's quench, last relaxed in r²SCAN+rVV10 by our DFT code.", "cubic_cell_side_angstrom": 14.621, "positions_angstrom": {"As": [[4.11, 14.28, 12.59], [6.18, 0.33, 7.23], [13.76, 1.25, 2.7], [4.96, 1.5, 4.34], [10.72, 5.37, 5.69], [11.91, 11.73, 0.3], [1.59, 14.5, 0.48], [13.19, 1.15, 11.36], [11.87, 3.49, 14.52], [8.98, 8.2, 4.89], [7.49, 3.87, 3.12], [7.31, 8.0, 10.82], [4.89, 5.47, 11.61], [13.97, 6.49, 13.18], [2.87, 9.75, 11.39], [13.93, 7.49, 1.93], [7.21, 14.22, 10.92], [8.08, 8.48, 0.05], [5.74, 11.51, 8.8], [0.29, 11.61, 13.24], [10.78, 12.91, 11.68], [6.14, 8.9, 6.25], [6.58, 6.08, 2.41], [4.08, 10.87, 3.71], [11.12, 3.8, 2.26], [1.78, 2.03, 11.69]], "Sb": [[3.08, 7.44, 1.87], [8.37, 4.64, 10.67], [0.35, 7.89, 9.7], [2.26, 11.34, 7.16], [12.56, 3.46, 8.28], [10.3, 13.15, 5.63], [1.21, 8.37, 5.28], [1.49, 5.05, 6.74], [5.9, 11.38, 0.24], [9.02, 10.98, 2.61], [12.57, 10.77, 8.41], [9.66, 1.17, 8.54], [8.74, 1.27, 0.59], [14.14, 13.33, 5.02]], "Se": [[13.35, 8.4, 7.69], [2.47, 10.68, 13.62], [3.24, 4.76, 13.24], [10.47, 10.05, 9.77], [9.18, 6.85, 11.86], [2.13, 7.46, 11.63], [3.61, 1.04, 14.48], [0.38, 13.11, 7.44], [1.84, 4.42, 11.33], [11.88, 3.13, 10.74], [11.59, 10.6, 11.78], [5.8, 3.69, 4.83], [6.53, 2.38, 1.49], [4.08, 1.37, 6.61], [3.44, 7.24, 4.47], [1.07, 5.86, 1.55], [11.87, 5.89, 14.28], [6.39, 9.24, 1.68], [0.81, 0.91, 4.39], [6.87, 6.24, 9.24], [11.56, 13.86, 13.74], [6.01, 11.06, 5.2], [5.56, 7.65, 12.52], [3.7, 12.79, 8.74], [2.47, 7.11, 7.88], [14.39, 6.21, 5.13], [2.7, 12.5, 4.83], [11.32, 7.67, 5.18], [0.45, 9.34, 2.96], [5.75, 11.31, 11.2], [10.77, 5.31, 8.1], [14.24, 11.93, 0.92], [14.61, 4.97, 8.86], [0.91, 10.47, 10.14], [3.87, 1.32, 10.8], [4.53, 5.32, 1.43], [0.91, 13.94, 12.83], [0.52, 1.99, 0.86], [7.44, 2.33, 7.88], [12.4, 13.88, 10.1], [4.61, 12.62, 2.14], [8.38, 5.94, 5.53], [6.86, 0.09, 4.92], [8.04, 11.99, 11.34], [0.4, 1.35, 9.83], [10.08, 8.97, 1.37], [11.24, 12.45, 2.48], [6.52, 3.87, 12.3], [8.41, 9.38, 6.95], [6.43, 0.07, 13.14], [10.32, 1.56, 2.61], [13.22, 3.49, 3.38], [9.04, 13.34, 7.91], [8.24, 12.4, 0.61], [11.67, 10.96, 5.96], [8.0, 6.12, 0.49], [4.97, 9.27, 8.34], [9.14, 1.0, 11.11], [9.57, 3.34, 13.84], [12.19, 0.25, 5.94], [13.85, 8.58, 14.36], [12.89, 7.3, 11.17]]}}, "density": {"method": "The volume that VASP's r²SCAN+rVV10 gave after the learned potential's quench.", "known_error": "It was about 4% under the measured density in 32 chalcogenide glasses and films.", "g_per_cm3": 4.54}, "thermal_conductivity": {"method": "Calculated by the harmonic theory of Allen and Feldman, in r²SCAN+rVV10 without spin, by our plane-wave PAW DFT code. That relaxed the cell's atoms again at its volume, to 0.003 eV/Å, and found its force constants by perturbation theory, at 300 eV and Γ. They were interpolated to 4×4×4 wavevectors, with the long-ranged forces of the Born charges. A mode's diffusivity sums its couplings to the others by the heat flux, and we gave that sum's delta function a Gaussian's standard deviation of 0.35 meV, which is four spacings of the lower half of the modes. The modes have Bose–Einstein statistics, and the structure is frozen at every temperature. Anharmonicity, the long free paths of sound waves, any electrons' heat and a film's interfaces are left out.", "known_error": "It usually reads low, and it failed its check on changes. For about 35 chalcogenide glasses and films at room temperature, it gave a median of about 0.75 of the measured value, and 0.6 to 1.15 for eight in ten. Most bulk selenides read about 0.7, as did Ge₂Sb₂Te₅, the best-measured film, while one laboratory's films and two Te-rich glasses mostly read high. It followed the changes among bulk Ge–Ga–Se glasses, but among like tellurides it did worse than assuming none. Other temperatures are unchecked, and many such glasses soften or crystallise below 600 K.", "at_300_k_w_per_m_k": 0.137, "along_x_y_and_z_at_300_k_w_per_m_k": [0.147, 0.13, 0.135], "by_temperature_w_per_m_k": {"100 K": 0.123, "150 K": 0.131, "200 K": 0.134, "250 K": 0.136, "300 K": 0.137, "400 K": 0.138, "500 K": 0.139, "600 K": 0.139}}, "run_times": ["r²SCAN+rVV10 relaxation, perturbation theory with a field and Allen–Feldman sums in our DFT code (102 atoms): 1,272 s on 16 vCPUs (AMD EPYC)."]}